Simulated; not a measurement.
{"formula": "ZrI3", "space_group": "P6_3/mcm", "property": "relaxed structure and ground state", "method": {"name": "PBEsol", "program": "dft", "in_general": "The crystal is relaxed with density functional theory in a plane-wave PAW code, using PBEsol, a GGA functional, with spin. DFT starts from a learned potential's guess (PET-MAD or PET-OMat) where that lies near the starting structure, and from the starting structure too where the guess goes far. A few collinear magnetic orders are tried wherever a moment survives, and the relaxation keeps the starting symmetry unless such an order lowers it. All this is at 0 K, for perfectly ordered crystals, without zero-point energy, spin–orbit coupling, a Hubbard U or long-range dispersion forces.", "caveats": ["An early structure has it in P6₃/mcm. This is the later one, in Pmmn, with Zr in pairs."]}, "values": {"volume_Å3_per_atom": 37.45, "density_g_per_cm3": 5.23, "formation_energy_eV_per_atom": -0.964, "band_gap_eV": 0.0, "magnetic_order": "none"}, "structure": {"cell": {"a": 7.321, "c": 6.454}, "sites": [["Zr", "2b", 0, 0, 0], ["I", "6g", 0.3269, 0, 0.25]], "relaxed_in": "PBEsol", "starting_structure": "a calculated one from the Materials Project", "before_relaxation": {"space_group": "Pmmn", "origin_choice": 2, "cell": {"a": 6.68, "b": 13.194, "c": 7.6}, "sites": [["Zr", "4f", 0.0178, 0.25, 0.2469], ["I", "2a", 0.25, 0.25, 0.9266], ["I", "2b", 0.25, 0.75, 0.4424], ["I", "4e", 0.25, 0.0904, 0.4076], ["I", "4e", 0.25, 0.595, 0.9081]]}}, "notes_on_the_results": {"notes": ["Relaxed ZrI₃: space group P6_3/mcm, 8 atoms in the primitive cell, 37.45 Å³ per atom, 5.23 g/cm³", "The crystal began in space group Pmmn with 16 atoms in the primitive cell, and ended within 0.03 Å of this higher symmetry.", "Neighbours: Zr has 6 I at 2.89 Å and 2 Zr at 3.23 Å [ZrI₆ octahedron]. I has 2 Zr at 2.89 Å (68° apart).", "The strongest bonds, judged by their lengths, form chains, and the shortest contact between those is I–I at 4.10 Å.", "Formation energy: −0.964 eV per atom, from hcp Zr (space group P6_3/mmc) and solid I₂ (space group Cmce).", "Magnetism: no moments. No lower state came from starting with parallel or opposed spins.", "Band gap (PBEsol): none, so it is a metal. The density of states at the Fermi level, averaged over about 0.1 eV, is 0.45 per eV per atom."]}, "run_times": {"this_calculation": ["The learned potential PET-MAD, first guess at the structure, which DFT may not use (16 atoms): 13 s on 4 vCPUs (AMD EPYC).", "PBEsol single point, 26 runs: from 4 s (8 atoms, 80 k-points, light settings) to 34 s (16 atoms, 18 k-points, spin-polarised) on 4 vCPUs (AMD EPYC), summing to 5.3 min.", "PBEsol relaxation, 4 runs: from 9 s (8 atoms, 392 k-points, 5 steps) to 30 s (16 atoms, 150 k-points, 3 steps) on 16 vCPUs, summing to 68 s.", "PBEsol relaxation (8 atoms, 150 k-points, 6 steps): 10 s on 4 vCPUs (AMD EPYC).", "PBEsol single point with band energies (8 atoms, 162 k-points, bands at 84 k-points): 12 s on 4 vCPUs (AMD EPYC).", "Together these used 42 vCPU-minutes."]}}